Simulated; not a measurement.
{"formula": "UO2(SO4)", "space_group": "P2_1/c", "property": "refractive index and optical absorption", "method": {"name": "r²SCAN by independent particles, moved to HSE06's gap, without excitons, local fields, phonons or spin–orbit coupling", "program": "dft", "known_error": "In our tests on 54 crystals with direct gaps over 1.2 eV, it missed the refractive index measured below the gap by 3% on average, while Abbe numbers were about a quarter too high, and absorption near the edge was often only half the measured."}, "notes": ["With an empty 5f shell, the real absorption can begin far under HSE06's gap. UO₃'s begins about 1 eV under it (Wei et al., Chem. Sci. 16, 6744, 2025), and uranyl salts absorb from 2.5 eV (Skrodzki et al., Sci. Rep. 8, 11629, 2018), though our HSE06 gives UO₂F₂ a gap of 5.0 eV. If p, d or f levels of uranium form a band edge, spin–orbit coupling mixes them, which can brighten a weak or forbidden transition, though not one that parity forbids. r²SCAN misplaces the f levels of uranium, so the transitions from or to them are unreliable.", "The onsets share the error of HSE06's gap.", "Coordinates of k are in the reciprocal axes of the conventional cell.", "The remaining notes are on the crystal's structure and ground state.", "Where empty 5f levels set the gap, that in r²SCAN can be far narrower than a hybrid functional's, and we haven't tested it against measurement.", "With spin–orbit coupling a gap in r²SCAN is usually too narrow, so it needn't be nearer the real one than the gap without."], "caution": "Some of these results are doubtful; see the notes after them.", "values": {"refractive_index_at_long_wavelengths": 1.76, "electronic_permittivity": 3.09, "refractive_index_at_589_nm": 1.8, "refractive_index_at_589_nm_by_polarisation": {"at 4° from a": 1.77, "nearly perpendicular to the ab plane": 1.79, "along b": 1.83}, "birefringence_at_long_wavelengths": 0.074, "birefringence_at_589_nm": 0.06, "abbe_number": 26, "onset_of_direct_absorption_at_1_per_μm_eV": 4.21, "onset_above_band_gap_eV": 0.04, "onset_of_direct_absorption_at_10_per_μm_eV": 4.35, "direct_absorption_at_589_nm_per_μm": 0, "efficiency_of_an_ideal_solar_cell_0.5_μm_thick_by_direct_absorption_percent": 0.0}, "structure": {"cell": {"a": 6.776, "b": 5.829, "c": 12.9, "beta": 102.8}, "sites": [["U", "4e", 0.1818, 0.2562, 0.3377], ["S", "4e", 0.2823, 0.5423, 0.6038], ["O", "4e", 0.0981, 0.5252, 0.2719], ["O", "4e", 0.1116, 0.705, 0.5938], ["O", "4e", 0.2522, 0.509, 0.8993], ["O", "4e", 0.257, 0.1488, 0.1748], ["O", "4e", 0.2872, 0.0505, 0.9985], ["O", "4e", 0.4724, 0.6637, 0.6475]], "relaxed_in": "r²SCAN", "starting_structure": "a calculated one from the Materials Project"}, "ground_state": {"method": "r²SCAN", "program": "dft", "energy_above_hull_meV_per_atom": 0, "magnetic_order": "none"}, "notes_on_the_results": {"notes": ["Every transition is moved up by 1.76 eV, which makes the least direct gap 4.18 eV, as in HSE06. That is also its band gap, to within 0.02 eV.", "The transition across r²SCAN's least direct gap, at the zone-boundary point k = (0.5, 0, 0), is forbidden or nearly so: its Kane energy 2|p|²/m is under 0.01 eV. No transition at that point up to 3.0 eV higher has a mean Kane energy of 1 eV.", "The polarisations' onsets lie close together: their spread, from where one reaches 1 per μm to where all do, is 0.07 eV.", "Up to 11 eV, the mean ε₂, smoothed, has peaks of 3.4 at 4.7 eV, 1.5 at 6.3 eV, 2.4 at 8.2 eV and 1.5 at 9.9 eV.", "Spin–orbit coupling, which is left out, narrows the least direct gap by 0.31 eV, and may move the onsets by as much.", "A uranyl group also absorbs light from about 2.5 eV (Skrodzki et al., 2018, Sci. Rep. 8, 11629), by an excitation within the group, which a band gap leaves out."]}, "run_times": {"this_property": ["HSE06 single point with band energies (32 atoms, 24 k-points, bands at 5 k-points): 2.8 min on 32 vCPUs (AMD EPYC).", "r²SCAN single point with independent-particle optics, 2 runs (32 atoms, 36 k-points): 26 s (1 k-point for the optics, 95 empty bands) and 3.8 min (151 empty bands) on 16 vCPUs (AMD EPYC).", "Together these used 2.6 vCPU-hours."]}}